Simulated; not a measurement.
{"formula": "Ti2CrAu", "space_group": "P4/mmm", "property": "electric field gradients and quadrupole couplings", "method": {"name": "r²SCAN", "program": "dft", "known_error": "These runs use the DFT code's usual PAW data, as the ground state did."}, "notes": ["The gradients are for atoms at rest. Vzz is the tensor's principal value of largest size. A coupling is the size of eQVzz/h, for the isotope's tabulated quadrupole moment Q (Stone, IAEA, INDC(NDS)-0833, 2021).", "Spin–orbit coupling is left out, which can move the gradients at and beside Au. In our tests it moved some heavy elements' by next to nothing, and Bi's in Bi₂Se₃ by over half.", "The gradients are those of the magnetic state, whose order, uneven filling of the orbitals or slight distortion can give a site a gradient or an asymmetry that the structure's symmetry forbids. Where it makes a site's atoms differ, the largest is given. An NQR line leaves out the hyperfine field of that order, which would split it.", "The remaining notes are on the crystal's structure and ground state.", "r²SCAN puts the magnetic metals Cr, Fe and Co too low in energy beside many of their compounds, so one that has been made can seem unstable, most of all where that element is among its competing phases.", "r²SCAN can give a metal moments that are too large, or that the real one lacks, and can choose the wrong order."], "caution": "Some of these results are doubtful; see the notes after them.", "values": {"sites": {"Ti": {"Vzz_1e21_V_per_m2": 1.02, "asymmetry": 0.0, "isotope": "49Ti", "quadrupole_coupling_size_MHz": 6.11, "highest_NQR_line_MHz": 1.31}, "Cr": {"Vzz_1e21_V_per_m2": 4.4, "asymmetry": 0.0, "isotope": "53Cr", "quadrupole_coupling_size_MHz": 16.0, "highest_NQR_line_MHz": 7.98}, "Au": {"Vzz_1e21_V_per_m2": -23.2, "asymmetry": 0.0, "Vzz_axis": "along c (towards a neighbouring Cr)", "isotope": "197Au", "quadrupole_coupling_size_MHz": 307, "highest_NQR_line_MHz": 153}}}, "structure": {"cell": {"a": 3.128, "c": 6.293}, "sites": [["Ti", "2g", 0, 0, 0.2238], ["Cr", "1c", 0.5, 0.5, 0], ["Au", "1d", 0.5, 0.5, 0.5]], "relaxed_in": "r²SCAN", "starting_structure": "a calculated one from the Alexandria database"}, "ground_state": {"method": "r²SCAN", "program": "dft", "energy_above_hull_meV_per_atom": 91, "magnetic_order": "ferrimagnetic"}, "notes_on_the_results": {"notes": ["By Löwdin's projections in the DFT code, Au's d orbitals hold 9.56 electrons, and dxy + dx²−y² − (dxz + dyz)/2 − dz² is +0.04, with z along the axis of Vzz. These counts move charge from anions to cations, so they compare only between sites with like neighbours, and to about 0.03 electron. A positive imbalance makes Vzz more positive, but uneven p orbitals, which aren't counted, often outweigh it.", "The gradient at Au is less sure than the known error says. Those of linear gold(I) were 11 to 38% too small, and those of square-planar gold(III) up to 1.9 mm/s off, most of all where the measured one is near zero.", "At Ti and Cr, a coarser mesh of k-points may change the gradient by up to a quarter, or by 0.04 × 10²¹ V/m² where it is small."]}, "run_times": {"this_property": ["r²SCAN single point with electric field gradients (4 atoms, 16,250 k-points, spin-polarised): 2.1 min on 16 vCPUs (Intel Xeon).", "r²SCAN single point with electric field gradients on a coarser k-mesh as a check (4 atoms, 6,084 k-points, spin-polarised): 96 s on 4 vCPUs (Intel Xeon).", "r²SCAN single point (4 atoms, 3,388 k-points, spin-polarised): 1.7 min on 4 vCPUs (AMD EPYC).", "Together these used 47 vCPU-minutes."]}}